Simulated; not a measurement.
{"property": "core-level binding energies and their shifts (XPS)", "surface": "amorphous Al₂O₃ with 7.2 OH per nm²", "species": "SiHCl3 (trichlorosilane), adsorbed whole. Its Si is bonded to 1 O of the surface. It accepts 1 hydrogen bond. Within the slab 1 O–H bond opened and 1 O–H bond formed.", "structure_from": "r²SCAN+rVV10 in our DFT code relaxed it, after a search with a learned potential. It's the lowest structure found in which the adsorbate stays whole, but the search also met a lower product of a reaction. In that functional it lies at -1.03 eV from the clean slab and the free adsorbate.", "series": ["Core levels after adsorption of the chlorosilanes on amorphous Al₂O₃ with 7.2 OH per nm², changing the number of Cl", "Core levels after adsorption of SiHCl3 on hydroxylated amorphous oxides, changing the oxide"], "slab": "The slab was cut from a glass that the learned potential PET-MAD-S 1.6 quenched from the melt, and that r²SCAN+rVV10 relaxed to zero stress. Its lower part is held, and carries three split water molecules. That potential placed the water, and annealed the slab, and r²SCAN+rVV10 then chose among several forms. Here its cell has 36 Al, 61 O, 15 H, Si and 3 Cl in all, on 1.11 nm², which makes 0.90 of the added species per nm². This is one patch of 1.1 nm² of one glass, whose sites differ from each other and from other patches'. The clean face is metastable, as a rearranged form of a slab of 111 atoms lies about 1.0 eV lower in r²SCAN+rVV10.", "definition": "A binding energy is the energy that takes one electron out of that atom's core shell, with the other electrons relaxed and the nuclei held, as in the main line of an X-ray photoelectron spectrum (XPS). It counts from the clean face's vacuum level, with the substrate's own lines held where they are on the clean face, as spectra are aligned in practice. A measured spectrum counts from the sample's Fermi level, and so lies several eV lower, so it's the distances between the lines here, the substrate's included, that compare with one. A shift is this line less the other, so that a positive one is a higher binding energy. Its initial-state part is the change in the depth of the shell's Kohn–Sham level without a hole, and its final-state part is the rest, which is negative where the hole is better screened. Satellites, multiplets and vibrations are left out.", "method": "Plane-wave PAW DFT in VASP 6.6.1, in r²SCAN, HSE06 and PBEsol, all on that one structure, with a cutoff of 450 eV, real-space projectors, Gaussian smearing of 0.05 eV, the Γ point, and the Coulomb kernel cut off across the vacuum. The PAW files are Al_GW, O, H, Si_GW and Cl_GW. Each energy is the difference of two self-consistent total energies, with and without the hole (ΔSCF). The hole is spherical and has no spin, and the rest of the core is frozen. The runs have no spin. The electron leaves the slab. Our own classical correction turns the thin slab, with a hole in every cell, into a thick solid with one hole. It treats the hole as a charge in a layered dielectric (after Komsa and Pasquarello, Phys. Rev. Lett. 110, 095505, 2013), whose permittivity is the slab's own answer to a field in r²SCAN. With a hole the bands' fillings are held, with few or no empty bands, so VASP's warnings of too few bands and of their order are expected. The energy is minimised until a step gains under 3 meV, or for at most 16 steps (twice, if those still gain over 30), in PBEsol from the ground state's orbitals, and then in each other functional from the last one's. That aims at the state which grows out of the ground state, though where the hole pulls an empty level down, electrons can drift into it. Charges are Bader's, from critic2, and count the hole's own. They're only a rough guide to a shift, since a hole makes its atom's basin swell, and the border between two atoms of one element moves easily. So a species' gain of Bader electrons overstates what the hole draws from the slab, most of all where its atom is bonded to the surface. A bond here is a distance within about 0.4 Å of the sum of two covalent radii.", "scale": "The calculation gives only differences, so each functional is made to match one measured line of each element, which no shift depends on: Si 2p3/2 at 107.1 eV in SiH4 gas (our estimate from the 107.3 eV that Ozaki et al., 2016 give for Si 2p, which we take for the doublet's centre); Cl 2p3/2 at 207.39 eV in HCl gas (as given by Beach, 1985); O 1s at 539.9 eV in H2O gas (as given by Ozaki et al., 2016); Al 2p3/2 at 72.7 eV from the Fermi level in aluminium (as given by Preobrajenski et al., 2021), with HSE06 made to match r²SCAN on AlCl3 gas instead. ", "known_errors": "Our lab check was on OH, water and small molecules on oxides, half of them on TiO₂. r²SCAN missed 14 measured shifts between two lines of one element in one sample by 0.30 eV on average, or 11% of their mean size (HSE06 by 0.31 eV and PBEsol by 0.29 eV), and by 1.1 at most, and had the right sign in 14 of the 14 of 0.2 eV or more. It missed 4 distances between lines of unlike elements by 0.34 eV on average, or 0.16% (HSE06 by 0.26 eV and PBEsol by 0.53 eV), and by 0.5 at most. That met our own marks. It had no case like this one, with such a species on this sort of substrate, so these values' errors may be larger. The scale of Al is set in a metallic crystal, and carries over to other materials less well. On such scales r²SCAN's binding energies of gases were off from measurements by -0.1 to +0.1 eV for Sn, -1.2 to -0.3 eV for Ti, -1.1 to -0.3 eV for Cr, +0.3 to +0.4 eV for Fe and +0.2 to +0.9 eV for Co (at most 0.3%), and no other element was tested. A distance between such a line and another element's has that error too, and shifts between like compounds should be surer. On the molecules by which we chose the PAW files, r²SCAN's shifts differed on average from those of all-electron PySCF, whose whole core relaxes, by 0.18 eV for Si (7%; 6 molecules; 0.11 eV in the final-state part alone), 0.09 eV for Cl (3%; 7 molecules; 0.03 eV in the final-state part alone), 0.03 eV for O (2%; 8 molecules; 0.05 eV in the final-state part alone) and 0.15 eV for Al (6%; 6 molecules; 0.09 eV in the final-state part alone). In tests on a few insulators and semiconductors, a line moved by 0.03 eV on average and 0.16 at most with the holes twice as far apart, at the same coverage (21 holes, in PBEsol); by 0.03 eV on average and 0.10 at most with a thicker slab (9 holes, in PBEsol); by 0.01 eV on average and 0.08 at most with a finer k-mesh (15 holes, in PBEsol); by 0.03 eV on average and 0.13 at most with a cutoff of 600 eV and exact projectors (9 holes, in r²SCAN). Between our thin slabs of one compound, the distance of the substrate's own lines from each other varies by up to about 0.4 eV (0.7 in SrTiO₃). No shift of a surface species from a free molecule was checked against measurements, and such a one also has the error of the face's vacuum level. The lines are for this coverage, and include the field of the species in the other cells. In three PBEsol tests outside metals, a quarter of the coverage moved a line by 0.14 to 0.37 eV, or 14 to 27% of the species' change to the vacuum level. A line also depends on its structure: bonds 0.02 Å shorter moved one molecule's Hf 4f by 0.22 eV.", "substrate": {"about": "Its own lines are of a hole on one atom near the clean slab's middle, which is only 5 Å under its outermost atoms, moved by their initial-state shifts to the mean of that element's atoms there.", "binding_energy_eV": {"Al 2p3/2": {"r²SCAN": 79.2, "HSE06": 79.16, "PBEsol": 78.93}, "O 1s": {"r²SCAN": 536.03, "HSE06": 535.99, "PBEsol": 536.04}}, "standard_deviation_of_those_atoms'_levels_in_r²SCAN_eV": {"Al": 0.38, "O": 0.44}, "electronic_permittivity_in_the_slab's_middle_in_r²SCAN": 2.8, "change_of_the_vacuum_level_from_the_clean_face's_in_r²SCAN_eV": 0.62}, "lines": [{"line": "Si 2p3/2", "atom": "Si1", "which_is": "Si in SiHCl3, bonded to H and 3 Cl, and to O of the surface", "atoms_like_it_with_itself": 1, "bond_lengths_ang": {"H": [1.47], "Cl": [2.06, 2.08, 2.28], "surface O": [1.85]}, "height_over_the_clean_face's_outermost_heavy_atom_ang": 0.2, "binding_energy_eV": {"r²SCAN": 108.08, "HSE06": 108.15, "PBEsol": 107.83}, "shifts": [{"from": "free SiHCl3's Si bonded to H and 3 Cl", "eV": {"r²SCAN": -1.46, "HSE06": -1.45, "PBEsol": -1.55}, "initial-state_part_in_r²SCAN_eV": -0.4, "final-state_part_in_r²SCAN_eV": -1.06}], "in_r²SCAN": {"bader_charge_without_and_with_the_hole_e": [2.88, 2.23], "species'_gain_of_bader_electrons_with_the_hole": 0.23, "correction_for_the_hole's_images_already_included_eV": 3.03}}, {"line": "Cl 2p3/2", "atom": "Cl2", "which_is": "Cl in SiHCl3, bonded to Si", "atoms_like_it_with_itself": 1, "bond_lengths_ang": {"Si": [2.28]}, "hydrogen_bonds": ["accepted from O, 2.17 Å from the H"], "height_over_the_clean_face's_outermost_heavy_atom_ang": 0.3, "binding_energy_eV": {"r²SCAN": 203.65, "HSE06": 203.61, "PBEsol": 203.66}, "shifts": [{"from": "free SiHCl3's Cl bonded to Si", "eV": {"r²SCAN": -2.95, "HSE06": -2.98, "PBEsol": -2.93}, "initial-state_part_in_r²SCAN_eV": -1.69, "final-state_part_in_r²SCAN_eV": -1.26}], "in_r²SCAN": {"bader_charge_without_and_with_the_hole_e": [-0.75, 0.0], "species'_gain_of_bader_electrons_with_the_hole": 0.12, "correction_for_the_hole's_images_already_included_eV": 3.01}}, {"line": "Cl 2p3/2", "atom": "Cl3", "which_is": "Cl in SiHCl3, bonded to Si", "atoms_like_it_with_itself": 2, "bond_lengths_ang": {"Si": [2.08]}, "height_over_the_clean_face's_outermost_heavy_atom_ang": 1.1, "binding_energy_eV": {"r²SCAN": 204.84, "HSE06": 204.84, "PBEsol": 204.8}, "shifts": [{"from": "free SiHCl3's Cl bonded to Si", "eV": {"r²SCAN": -1.76, "HSE06": -1.76, "PBEsol": -1.79}, "initial-state_part_in_r²SCAN_eV": -0.85, "final-state_part_in_r²SCAN_eV": -0.91}], "in_r²SCAN": {"bader_charge_without_and_with_the_hole_e": [-0.74, 0.03], "species'_gain_of_bader_electrons_with_the_hole": 0.11, "correction_for_the_hole's_images_already_included_eV": 3.1}}, {"line": "O 1s", "atom": "O4", "which_is": "surface O bonded to H and Al, and to Si of the species", "atoms_like_it_with_itself": 1, "bond_lengths_ang": {"H": [0.96], "Al": [1.84], "species Si": [1.85]}, "height_over_the_clean_face's_outermost_heavy_atom_ang": -0.1, "binding_energy_eV": {"r²SCAN": 538.31, "HSE06": 538.26, "PBEsol": 538.23}, "shifts": [{"from": "the substrate's own line", "eV": {"r²SCAN": 2.28, "HSE06": 2.27, "PBEsol": 2.19}, "initial-state_part_in_r²SCAN_eV": 1.57, "final-state_part_in_r²SCAN_eV": 0.71}], "in_r²SCAN": {"bader_charge_without_and_with_the_hole_e": [-1.5, -0.91], "correction_for_the_hole's_images_already_included_eV": 2.97}}, {"line": "O 1s", "atom": "O5", "which_is": "surface O bonded to H and 2 Al", "atoms_like_it_with_itself": 1, "bond_lengths_ang": {"H": [1.01], "Al": [1.79, 1.8]}, "hydrogen_bonds": ["donated to O, 1.62 Å from the H"], "height_over_the_clean_face's_outermost_heavy_atom_ang": -2.5, "binding_energy_eV": {"r²SCAN": 537.93, "HSE06": 537.91, "PBEsol": 537.83}, "shifts": [{"from": "the substrate's own line", "eV": {"r²SCAN": 1.9, "HSE06": 1.92, "PBEsol": 1.79}, "initial-state_part_in_r²SCAN_eV": 1.39, "final-state_part_in_r²SCAN_eV": 0.51}], "in_r²SCAN": {"bader_charge_without_and_with_the_hole_e": [-1.56, -0.92], "correction_for_the_hole's_images_already_included_eV": 2.7}}, {"line": "O 1s", "atom": "O6", "which_is": "surface O bonded to 3 Al", "atoms_like_it_with_itself": 1, "bond_lengths_ang": {"Al": [1.78, 1.79, 1.92]}, "hydrogen_bonds": ["accepted from O, 1.62 Å from the H"], "height_over_the_clean_face's_outermost_heavy_atom_ang": -2.9, "binding_energy_eV": {"r²SCAN": 536.03, "HSE06": 535.99, "PBEsol": 536.1}, "shifts": [{"from": "the substrate's own line", "eV": {"r²SCAN": 0.0, "HSE06": 0.0, "PBEsol": 0.06}, "initial-state_part_in_r²SCAN_eV": -0.07, "final-state_part_in_r²SCAN_eV": 0.07}], "in_r²SCAN": {"bader_charge_without_and_with_the_hole_e": [-1.63, -0.94], "correction_for_the_hole's_images_already_included_eV": 2.69}}], "agreement_of_the_functionals": {"shifts_whose_sign_they_agree_on": 5, "shifts_whose_sign_they_disagree_on": 0, "other_shifts_within_0.1_eV_of_zero_in_one_or_more": 1, "their_mean_span": "0.08 eV, or 4% of the shifts' mean size"}, "clean_face's_top_atoms'_binding_energies_in_r²SCAN_eV": ["O bonded to H and 2 Al, 1.3 Å deep: 537.32", "O bonded to H and 2 Al, 2.4 Å deep: 537.54", "O bonded to H and Al, 0.0 Å deep: 536.31", "O bonded to H and Al, 0.5 Å deep: 537.19", "O bonded to H and 3 Al, 2.9 Å deep: 537.35", "O bonded to 3 Al, 2.8 Å deep: 535.97", "O bonded to 3 Al, 2.8 Å deep: 536.76", "O bonded to 2 Al, 2.5 Å deep: 535.84"], "structure": {"about": "In Å, with z along the outward normal. The atoms with lines are numbered, and the rest of the species and the slab's nearest atoms follow.", "cell_ang": [[10.363, 0.0, 0.0], [-0.074, 10.699, 0.0], [0.0, 0.0, 23.0]], "atoms": ["Si1 0.00 0.00 0.00", "Cl2 2.13 -0.79 0.12", "Cl3 0.58 1.75 0.94", "O4 -1.65 0.78 -0.32", "O5 1.06 2.01 -2.69", "O6 -1.35 1.15 -3.12", "H 0.06 -0.33 -1.43", "Cl -0.78 -1.47 1.23", "H -1.80 1.52 0.28", "H 0.12 1.64 -2.64", "Al -2.18 2.64 -3.65", "Al -1.13 -0.51 -3.76", "Al 0.74 3.70 -3.16", "Al 1.99 0.83 -3.68", "Al -2.72 0.76 -1.82", "H 2.21 -1.97 -1.70", "O -2.46 -0.92 -2.52", "O -3.24 2.44 -2.08", "H 1.87 -3.38 -0.18", "O -0.97 3.79 -2.92", "H -2.79 -2.83 0.07", "O 0.78 -0.27 -4.18", "O 2.98 1.88 -4.67", "O -2.14 -0.41 -5.26", "O -4.25 -0.13 -1.16", "O 0.96 3.93 -4.90", "O -1.81 2.83 -5.51", "O 1.99 4.85 -2.60", "O 3.55 0.19 -2.99", "O -4.25 1.37 -4.26", "O 2.36 -2.36 -2.59", "O -0.55 -2.19 -3.94"]}, "run_times": ["the ground state of a slab in VASP, in PBEsol and then r²SCAN and then HSE06, with its answer to a field (116 atoms): 839 s on 16 vCPUs (AMD EPYC).", "a core hole of a slab in VASP, in PBEsol and then r²SCAN and then HSE06, 6 runs (116 atoms): 360 to 638 s each on 16 vCPUs (AMD EPYC, Intel Xeon)."]}